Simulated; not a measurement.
{"material": "amorphous SiO₂/largely crystalline HfO₂ with an oxide layer of 75% Cs and 25% Mg", "family": "dipole layers between amorphous silica and largely crystalline hafnia", "design": {"dopant": "Cs", "codopant": "Mg", "share": 25}, "added_cations_1e14_per_cm2": {"Cs": 5.44, "Mg": 1.81}, "method": "Learned potentials made this structure. NEP89 quenched the two films, and PET-MAD relaxed them, and then, with every mass set to 25 u, melted the middle of the stack at 5000 K, held it at 3200 K for 4.5 ps, cooled it to 1400 K in 9 ps and then to 100 K, and relaxed it. r²SCAN at 500 eV (PAW, Γ point, dipole correction) then relaxed it for up to 12 steps, towards 0.12 eV/Å. Atoms tagged 0 stayed where the potentials put them, and those tagged 2 moved as one body. The undoped stacks' and crystalline oxides' values were calculated beforehand in the DFT code, with the same PAW files. A threshold shift is the vacuum step of a blank, which is the same stack with a layer of HfO₂, less this stack's.", "check_against_measurements": "This method missed its check: for six elements, differences between mean shifts were 0.32 V off, where 0.25 was allowed and predicting no change gives 0.44. That supports a large change's direction, and not its size. The other quantities are unchecked. No measured shift was compared for Cs.", "limits": "There is no silicon channel, gate metal or fixed charge, and the layer was put at the interface by hand. The potentials have no explicit long-range electrostatics. PET-MAD's energies favour large dipoles more than r²SCAN's do, so it probably exaggerates differences between layers. The slab's free faces can set its gap. The melt's height is fixed by an assumed volume for each oxide, which the added thickness mostly repeats.", "note": "This is one small glass. Its step scatters from glass to glass by 0.6 to 1.2 V, depending on the layer, so only the mean of many is a prediction. A state's shares are as the DFT code divides it among the atoms, and another division would give other shares.", "zero_of_the_shifts": "The blank only adds HfO₂ to HfO₂, which should shift nothing, yet its vacuum step lies 0.26 ± 0.05 V from that of the stack with no layer, for an unknown cause. So the zero of these shifts is unsure by about that much, and those from the blank were mostly more negative than the measured ones.", "threshold_shift_of_all_cells_V": {"mean": -1.752, "standard_error": 0.116, "cells": 122, "mean_from_the_stack_with_no_layer": -1.481}, "r2SCAN": {"vacuum_step_hafnia_less_silica_eV": 0.381, "slab_gap_eV": 3.281, "highest_filled_state_shares": {"Si": 0.0, "O": 0.95, "Hf": 0.04, "Cs": 0.01, "Mg": 0.01}, "lowest_empty_state_shares": {"Si": 0.23, "O": 0.62, "Hf": 0.01, "Cs": 0.14, "Mg": 0.0}, "threshold_shift_V": -2.165, "largest_force_left_eV_per_angstrom": 0.04, "dopants": {"Cs": {"effective_coordination_number": 5.71, "oxygen_bond_angstrom": 3.121, "share_of_its_oxygens_on_Si": 0.46, "share_of_its_oxygens_on_Hf": 0.61}, "Mg": {"effective_coordination_number": 4.85, "oxygen_bond_angstrom": 2.06, "share_of_its_oxygens_on_Si": 0.18, "share_of_its_oxygens_on_Hf": 0.82}}, "Si_O_Si_bridges": 47, "oxygens_on_one_Si": 3, "O_O_bonds": 0}, "structure_from_the_learned_potentials": {"cell_angstrom": [10.5, 10.5, 30.0], "elements": "Si Si Si O O Si O Si O O O O O Si O Si O Si O O O Si O O Si O O O O O Si Si Si O Si Si O Si O O O O Si O Si O O O O O Si Si O O O Si Si O O O Si O O Si O O O O O O O O O O Hf O Hf Hf Hf O O Hf O O O O O O Hf Hf O Hf Hf O O Hf Hf O O Hf Hf Hf O O O Hf O Hf O Hf Hf O O O O O Hf O O Hf O O O O O O O O O O Hf O O O O O Hf O O Hf O O O Hf O O Cs Mg O Cs O Cs Cs Cs Mg O Cs", "tags": "0111111110000101010111011111001000110011111001111100000000010000100101112111222211211221122121221212212121112212111211221111212112112221212222211111111111111", "positions_angstrom": [[6.223, 4.49, 6.592], [6.368, 4.286, 9.713], [8.57, 2.414, 10.482], [3.844, 1.513, 13.17], [8.756, 7.298, 13.12], [1.368, 5.726, 10.726], [0.951, 5.007, 9.356], [10.188, 7.353, 12.403], [0.191, 5.866, 11.862], [4.187, 0.811, 5.941], [7.568, 8.087, 6.043], [6.368, 3.982, 8.12], [7.666, 4.291, 5.844], [4.999, 7.976, 12.448], [9.73, 7.758, 7.524], [4.827, 0.749, 12.168], [4.166, 2.169, 8.136], [7.605, 0.454, 12.199], [9.373, 4.705, 7.778], [8.818, 1.531, 11.835], [4.793, 9.672, 12.437], [2.196, 8.902, 13.114], [4.89, 8.663, 6.396], [10.18, 8.307, 11.066], [7.733, 8.361, 13.901], [6.889, 5.805, 9.956], [5.812, 8.062, 10.998], [7.15, 10.321, 10.794], [3.679, 10.112, 8.235], [10.27, 10.38, 7.252], [7.494, 0.133, 9.258], [9.988, 9.17, 8.266], [6.169, 7.696, 6.852], [6.127, 0.39, 8.417], [5.882, 7.078, 9.758], [4.195, 5.404, 10.966], [9.416, 6.224, 5.495], [9.2, 7.764, 5.99], [9.864, 3.314, 10.183], [2.656, 4.938, 11.328], [3.417, 7.823, 13.061], [1.933, 9.508, 11.545], [1.173, 8.597, 10.431], [8.571, 9.499, 8.943], [10.389, 3.931, 8.791], [4.386, 6.39, 9.65], [8.358, 1.511, 9.172], [7.314, 3.369, 10.643], [1.936, 7.188, 10.386], [8.084, 9.842, 13.25], [9.216, 4.729, 6.148], [3.746, 9.859, 6.615], [6.428, 7.874, 8.476], [5.076, 3.48, 5.986], [2.205, 9.547, 6.074], [0.645, 10.102, 5.919], [0.906, 2.618, 6.249], [0.977, 9.071, 8.886], [0.717, 1.18, 5.447], [4.934, 4.046, 10.463], [3.995, 2.358, 6.515], [5.842, 6.102, 6.554], [2.51, 2.918, 6.123], [4.596, 0.791, 8.898], [4.484, 0.976, 10.516], [0.59, 2.769, 7.869], [10.373, 3.712, 5.572], [0.85, 7.934, 13.387], [10.183, 8.895, 5.224], [6.188, 7.843, 13.609], [6.321, 1.338, 12.601], [4.87, 6.113, 12.239], [9.719, 4.644, 22.954], [3.698, 4.623, 18.232], [7.909, 4.661, 19.201], [5.793, 1.079, 18.789], [0.97, 0.509, 23.247], [6.219, 8.417, 24.344], [2.715, 3.17, 24.346], [6.219, 9.891, 22.955], [4.778, 8.431, 20.274], [9.574, 2.137, 20.462], [6.218, 1.918, 22.762], [0.582, 8.405, 20.409], [3.243, 10.18, 16.906], [4.467, 1.874, 24.719], [0.968, 1.879, 24.72], [4.499, 0.679, 21.184], [6.163, 1.858, 20.671], [9.718, 3.172, 24.347], [2.72, 9.894, 22.961], [9.828, 6.841, 20.538], [6.215, 3.169, 24.346], [4.255, 5.943, 21.16], [0.969, 7.127, 24.72], [9.722, 8.422, 24.348], [4.774, 2.886, 17.998], [2.719, 1.921, 22.761], [6.358, 6.251, 19.094], [4.468, 0.507, 23.246], [4.466, 5.755, 23.24], [6.517, 7.488, 20.682], [6.222, 7.167, 22.757], [4.586, 3.217, 20.285], [7.964, 1.874, 24.718], [3.869, 0.563, 15.21], [2.668, 9.798, 19.823], [2.625, 1.412, 20.59], [7.969, 7.124, 24.713], [0.968, 5.76, 23.244], [4.263, 10.101, 18.626], [0.964, 4.321, 24.773], [6.62, 3.735, 17.91], [9.312, 6.145, 18.811], [2.819, 6.852, 19.014], [4.467, 4.315, 24.768], [2.993, 4.734, 20.171], [1.209, 5.92, 21.05], [9.724, 1.923, 22.763], [2.719, 8.419, 24.346], [5.492, 10.143, 15.222], [1.703, 3.191, 20.313], [4.281, 2.364, 16.129], [7.992, 0.727, 21.148], [7.967, 4.316, 24.769], [7.654, 3.207, 20.614], [9.721, 9.894, 22.96], [7.976, 5.863, 21.12], [9.564, 3.531, 19.048], [6.218, 4.641, 22.954], [2.639, 7.926, 20.665], [0.787, 0.745, 21.191], [4.47, 7.122, 24.713], [2.717, 7.171, 22.76], [9.729, 7.173, 22.76], [5.286, 8.574, 17.73], [7.967, 5.756, 23.242], [4.937, 6.482, 16.157], [2.715, 4.643, 22.958], [7.968, 0.505, 23.247], [4.471, 9.564, 24.771], [7.967, 9.566, 24.772], [0.971, 9.569, 24.776], [4.69, 6.655, 18.058], [8.273, 8.389, 20.46], [3.263, 1.566, 18.691], [7.879, 0.546, 16.848], [9.668, 9.848, 20.56], [7.826, 8.302, 15.469], [2.951, 5.178, 14.55], [9.715, 0.753, 19.13], [6.743, 4.665, 14.491], [0.963, 2.542, 17.273], [0.716, 8.543, 17.203], [5.798, 8.297, 15.814], [2.276, 10.011, 14.232], [1.693, 1.94, 11.377]]}, "structure_after_r2SCAN": {"cell_angstrom": [10.5, 10.5, 30.0], "elements": "Si Si Si O O Si O Si O O O O O Si O Si O Si O O O Si O O Si O O O O O Si Si Si O Si Si O Si O O O O Si O Si O O O O O Si Si O O O Si Si O O O Si O O Si O O O O O O O O O O Hf O Hf Hf Hf O O Hf O O O O O O Hf Hf O Hf Hf O O Hf Hf O O Hf Hf Hf O O O Hf O Hf O Hf Hf O O O O O Hf O O Hf O O O O O O O O O O Hf O O O O O Hf O O Hf O O O Hf O O Cs Mg O Cs O Cs Cs Cs Mg O Cs", "tags": "0111111110000101010111011111001000110011111001111100000000010000100101112111222211211221122121221212212121112212111211221111212112112221212222211111111111111", "positions_angstrom": [[6.223, 4.49, 6.592], [6.354, 4.295, 9.715], [8.56, 2.412, 10.47], [3.803, 1.563, 13.086], [8.743, 7.315, 13.138], [1.355, 5.721, 10.73], [0.947, 5.007, 9.35], [10.16, 7.362, 12.392], [0.17, 5.869, 11.855], [4.187, 0.811, 5.941], [7.568, 8.087, 6.043], [6.368, 3.982, 8.12], [7.666, 4.291, 5.844], [4.971, 8.007, 12.436], [9.73, 7.758, 7.524], [4.81, 0.771, 12.146], [4.166, 2.169, 8.136], [7.589, 0.466, 12.191], [9.373, 4.705, 7.778], [8.805, 1.541, 11.827], [4.764, 9.696, 12.369], [2.156, 8.939, 13.076], [4.89, 8.663, 6.396], [10.161, 8.29, 11.036], [7.709, 8.392, 13.896], [6.89, 5.809, 9.947], [5.804, 8.072, 10.987], [7.153, 10.329, 10.783], [3.679, 10.112, 8.235], [10.27, 10.38, 7.252], [7.494, 0.136, 9.253], [9.988, 9.17, 8.266], [6.169, 7.696, 6.852], [6.127, 0.39, 8.417], [5.879, 7.08, 9.763], [4.176, 5.417, 10.973], [9.416, 6.224, 5.495], [9.2, 7.764, 5.99], [9.848, 3.32, 10.174], [2.642, 4.934, 11.322], [3.392, 7.884, 13.061], [1.919, 9.511, 11.498], [1.16, 8.581, 10.419], [8.571, 9.499, 8.943], [10.389, 3.931, 8.791], [4.387, 6.39, 9.643], [8.369, 1.506, 9.157], [7.298, 3.356, 10.612], [1.922, 7.174, 10.364], [8.095, 9.858, 13.226], [9.216, 4.729, 6.148], [3.746, 9.859, 6.615], [6.428, 7.874, 8.476], [5.076, 3.48, 5.986], [2.205, 9.547, 6.074], [0.645, 10.102, 5.919], [0.906, 2.618, 6.249], [0.977, 9.071, 8.886], [0.717, 1.18, 5.447], [4.927, 4.066, 10.467], [3.995, 2.358, 6.515], [5.842, 6.102, 6.554], [2.51, 2.918, 6.123], [4.596, 0.791, 8.898], [4.482, 1.002, 10.495], [0.59, 2.769, 7.869], [10.373, 3.712, 5.572], [0.827, 7.957, 13.354], [10.183, 8.895, 5.224], [6.172, 7.896, 13.58], [6.306, 1.345, 12.587], [4.824, 6.159, 12.236], [9.384, 4.791, 22.701], [3.399, 4.787, 17.984], [7.605, 4.804, 18.955], [5.533, 1.259, 18.565], [0.635, 0.656, 22.994], [5.884, 8.564, 24.091], [2.38, 3.317, 24.093], [5.884, 10.038, 22.702], [4.427, 8.542, 20.066], [9.268, 2.265, 20.186], [5.883, 2.065, 22.508], [0.238, 8.557, 20.166], [3.075, 10.25, 16.77], [4.132, 2.021, 24.466], [0.634, 2.026, 24.466], [4.196, 0.809, 20.899], [5.873, 2.024, 20.45], [9.383, 3.319, 24.094], [2.385, 10.041, 22.708], [9.504, 6.987, 20.299], [5.88, 3.316, 24.093], [3.901, 6.085, 20.896], [0.634, 7.274, 24.467], [9.387, 8.568, 24.095], [4.481, 3.045, 17.822], [2.384, 2.068, 22.508], [6.033, 6.358, 18.885], [4.133, 0.654, 22.993], [4.131, 5.902, 22.987], [6.208, 7.621, 20.447], [5.887, 7.314, 22.504], [4.29, 3.387, 20.036], [7.629, 2.021, 24.465], [3.727, 0.658, 15.13], [2.339, 9.946, 19.616], [2.289, 1.537, 20.351], [7.634, 7.271, 24.46], [0.633, 5.907, 22.991], [4.042, 10.24, 18.537], [0.63, 4.468, 24.52], [6.332, 3.888, 17.633], [9.001, 6.284, 18.568], [2.471, 7.028, 18.755], [4.132, 4.462, 24.514], [2.65, 4.884, 19.913], [0.876, 6.062, 20.79], [9.39, 2.07, 22.51], [2.384, 8.566, 24.093], [5.38, 10.284, 15.119], [1.38, 3.318, 20.02], [4.021, 2.507, 15.944], [7.672, 0.875, 20.89], [7.632, 4.463, 24.516], [7.36, 3.367, 20.367], [9.386, 10.04, 22.707], [7.655, 6.011, 20.868], [9.234, 3.632, 18.737], [5.883, 4.788, 22.701], [2.285, 8.068, 20.434], [0.438, 0.896, 20.936], [4.135, 7.269, 24.46], [2.382, 7.318, 22.506], [9.394, 7.32, 22.507], [5.137, 8.745, 17.648], [7.632, 5.903, 22.989], [4.71, 6.704, 16.009], [2.38, 4.79, 22.705], [7.633, 0.652, 22.994], [4.136, 9.711, 24.518], [7.632, 9.712, 24.519], [0.636, 9.716, 24.523], [4.378, 6.863, 17.899], [7.941, 8.529, 20.221], [2.988, 1.694, 18.472], [7.629, 0.939, 16.586], [9.324, 9.991, 20.337], [7.768, 8.395, 15.466], [2.746, 5.273, 14.617], [9.4, 0.87, 18.864], [6.547, 4.811, 14.678], [0.703, 2.634, 17.029], [0.348, 8.837, 17.07], [5.714, 8.469, 15.776], [2.156, 10.124, 14.109], [1.609, 1.928, 11.491]]}, "run_times": ["melt and quench of 2 cells with the learned potential PET-MAD, 64 runs (157 atoms): 2,923 to 5,324 s each on 4 vCPUs (AMD EPYC, Intel Xeon).", "r²SCAN relaxation, 126 runs (157 atoms): 111 to 1,093 s each on 16 vCPUs (AMD EPYC, Intel Xeon).", "HSE06 single point, 4 runs (157 atoms): 379 to 848 s each on 16 vCPUs (AMD EPYC, Intel Xeon)."]}